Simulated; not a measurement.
{"what": "The passage of one Li atom through monolayer 1H-MoS₂ with no defect, at 2% biaxial tension.", "series": ["Metals through monolayer 1H-MoS₂ with no defect, at 2% biaxial tension (the metal changes)", "Li through monolayer 1H-MoS₂ with no defect, under biaxial tension (the strain changes)"], "method": "Plane-wave PAW DFT in our DFT code, with a smooth cutoff about 450 eV, Gaussian smearing of 0.01 eV, a dipole correction and a search for lower electronic states at each minimum and top. Structures, and every value that names no other method, are from r²SCAN+rVV10 on Γ alone, at its own lattice constant. The values of HSE06+rVV10, rev-vdW-DF2, RPBE are single points at those structures, and not their own minima or saddles. HSE06's rVV10 has our DFT code's own fitted damping. RPBE has no dispersion. Each value under energies includes the change that r²SCAN+rVV10 gave on a Γ-centred 3×3 k-mesh. The periodic cell is neutral, with one guest, and the sheet free-standing, with no substrate, metal film or field. Energies are static, with no zero-point or thermal terms, and with collinear spin and no spin–orbit coupling.", "search": "The learned potential PET-MAD-S 1.6 proposed the structures: it dropped the atom on up to ten spots of each face (or of one, where they're alike) and put it at 16 random places in the sheet, all within 2.5 Å of the cell's middle, and relaxed 5 ways through, of which 1 had its minima relaxed in DFT. The minima and tops given here were then relaxed in r²SCAN+rVV10, with every atom free and the cell fixed, the tops by a climbing elastic band. The atom was also dropped on any of the usual sites that those lacked in r²SCAN+rVV10 itself. The path is the lowest over all those hops, which may be joined through copies by symmetry. Hops that looked far lower than the highest weren't climbed. No path was tried on which the atom stays behind in place of one of the sheet's, so a lower route may exist. The landings and the path were chosen on the coarser k-mesh. In choosing the deepest minimum, one more within 0.15 eV of the lowest was also compared on the finer one.", "lab_check": "The barriers are unchecked, as we found no measured one for a metal's passage through a known opening. Against related measurements, mostly on supported sheets or bulk crystals, r²SCAN+rVV10 missed two of our marks. Taking a top under the free atom's energy plus 0.3 eV as passable, it gave 4 of 5 reported outcomes (3 of them inferred with DFT's help), but not the only one that was blocked, Au at bilayer silica. For K on graphene it gave a binding 46% (0.46 eV) stronger, and a height just over 7% lower, than those on graphite, against marks of 25% and 7%. It met our marks on 6 bond lengths in graphene's holes (1.2% off on average; 4 are EXAFS fits of N-doped carbon powders) and on adatoms' sites and magnetism (5 of 6 right, but not Co's site).", "known_errors": "The search can miss a lower path or minimum. A second one, with other random starts and twice the effort, moved 5 of 58 random cases' barriers by over 0.1 eV: one down by 0.4 eV (53%), and four up by 8 to 14%. Another learned potential led DFT to a barrier over 0.1 eV lower in 2 of 27 (by 4 to 5%), and to such a deeper minimum in 1 of 28 (by 7% of its binding). Cells about twice as large moved 10 barriers by 0.05 eV on average (1.5% of their mean, but 45% of the smallest), and their binding energies by up to 7%, though the cases that depend most on the k-mesh weren't among them. In 4 cases VASP, on the same structures, differed by up to 0.02 eV in the barrier (at most 8%) and up to 0.13 eV in the binding energy (29% of that one).", "definitions": "A minimum counts if the guest has pulled none of the sheet's atoms from its place, or else only where no other was found. A landing is the lowest such one that an atom dropped from that side relaxed into, which can lie within the sheet, or at which the proposed paths stopped at over 2.1 Å from the middle on that side, if the way from there has the same top. A barrier is the path's top over that landing, so it leaves out the energy to get away again afterwards. The binding energy is the free atom's and the empty sheet's, less that of the deepest minimum that counts, which needn't lie on the path. A height is over the sheet's middle plane, as that lies about the atom. The solid metal is bcc Li.", "doubts": ["Some of these results are doubtful; see the notes after them."], "empty_sheet": {"cell": "Mo27S54", "unstrained_lattice_constant_A": 3.172, "faces_are_alike": true, "widest_straight_channel_radius_to_the_nuclei_A": 1.87, "cell_moment_muB": {"r²SCAN+rVV10": 0.0, "HSE06+rVV10": 0.0, "rev-vdW-DF2": 0.0, "RPBE": 0.0}, "highest_filled_and_lowest_empty_level_from_the_upper_vacuum_eV": {"r²SCAN+rVV10": [-6.02, -4.72], "HSE06+rVV10": [-6.33, -4.63]}}, "free_atom_moment_muB": {"r²SCAN+rVV10": 1.0, "HSE06+rVV10": 1.0, "rev-vdW-DF2": 1.0, "RPBE": 1.0}, "outcome": "In r²SCAN+rVV10 the cell's moment is 1 μB at the upper landing and 3 at the top, so the barrier assumes that the spin changes freely on the way.", "energies": {"barrier_from_above_eV": {"r²SCAN+rVV10": 3.84, "HSE06+rVV10": 3.5, "rev-vdW-DF2": 4.01, "RPBE": 3.92}, "binding_energy_eV": {"r²SCAN+rVV10": 2.23, "HSE06+rVV10": 2.29, "rev-vdW-DF2": 2.03, "RPBE": 1.72}, "top_over_the_free_atom_eV": {"r²SCAN+rVV10": 1.62, "HSE06+rVV10": 1.21, "rev-vdW-DF2": 1.98, "RPBE": 2.2}, "deepest_minimum_over_the_solid_metal_eV": {"r²SCAN+rVV10": -0.61}, "top_over_the_solid_metal_eV": {"r²SCAN+rVV10": 3.24}}, "agreement": {"barrier_from_above": "The 4 functionals span 0.51 eV (13% of r²SCAN+rVV10's value), and agree on the sign.", "binding_energy": "The 4 functionals span 0.57 eV (26% of r²SCAN+rVV10's value), and agree on the sign.", "top_over_the_free_atom": "The 4 functionals span 0.99 eV (61% of r²SCAN+rVV10's value), and agree on the sign."}, "rates": {"about": "log₁₀ of the passages a second of an atom at the upper landing, by Arrhenius's law with an assumed, and not calculated, attempt frequency of 10¹³ per second. It leaves out getting away on the far side, and the atom's leaving by easier ways.", "at_100_C": {"r²SCAN+rVV10": -38.9, "HSE06+rVV10": -34.3, "rev-vdW-DF2": -41.2, "RPBE": -39.9, "spread_in_decades": 6.9}, "at_400_C": {"r²SCAN+rVV10": -15.7, "HSE06+rVV10": -13.2, "rev-vdW-DF2": -17.0, "RPBE": -16.3, "spread_in_decades": 3.8}}, "landing_from_above": {"height_A": 3.0, "nearest_neighbours_A": {"S": [2.4, 2.4, 2.4], "Mo": [3.0]}, "guest_hirshfeld_moment_muB": 0.0, "guest_bader_charge_e": 0.91, "largest_move_of_a_sheet_atom_A": 0.03, "cell_moment_muB": {"r²SCAN+rVV10": 1.0, "HSE06+rVV10": 1.0, "rev-vdW-DF2": 1.0, "RPBE": 1.0}, "about_the_moments": "On the finer k-mesh r²SCAN+rVV10 gives the cell 0.56 μB, so these moments, and the splitting of any levels, come partly from the coarser one.", "highest_filled_and_lowest_empty_level_from_the_upper_vacuum_eV": {"r²SCAN+rVV10": [-4.34, -4.26], "HSE06+rVV10": [-4.48, -4.17]}}, "top_of_the_path": {"height_A": 0.3, "nearest_neighbours_A": {"Mo": [2.23, 2.23, 2.23], "S": [2.25, 2.25, 2.25]}, "guest_hirshfeld_moment_muB": 0.07, "guest_bader_charge_e": 0.81, "largest_move_of_a_sheet_atom_A": 0.34, "cell_moment_muB": {"r²SCAN+rVV10": 3.0, "HSE06+rVV10": 3.0, "rev-vdW-DF2": 1.0, "RPBE": 1.0}, "about_the_moments": "On the finer k-mesh r²SCAN+rVV10 gives the cell 1.0 μB, so these moments, and the splitting of any levels, come partly from the coarser one.", "highest_filled_and_lowest_empty_level_from_the_upper_vacuum_eV": {"r²SCAN+rVV10": [-6.07, -5.15], "HSE06+rVV10": [-6.4, -4.93]}, "energy_of_bending_the_sheet_alone_eV": 2.61}, "path": {"about": "From above to below, in r²SCAN+rVV10, without the finer mesh. Energies count from the landing from above, and the images' include the smearing's entropy.", "steps": [{"minimum_eV": 0.0, "height_A": 3.0, "nearest_neighbours_A": {"S": [2.4, 2.4, 2.4], "Mo": [3.0]}}, {"hop": "not climbed, as it looked far lower than the highest"}, {"minimum_eV": 0.12, "height_A": 3.04, "nearest_neighbours_A": {"S": [2.42, 2.42, 2.42]}}, {"hop": "climbed", "top_eV": 3.93, "images_height_A": [3.04, 2.37, 1.69, 0.94, 0.3, -0.0], "images_eV": [0.12, 0.56, 1.79, 3.37, 3.93, 3.92], "images_cell_moment_muB": [1.0, 1.0, 1.0, 1.0, 3.0, 3.0]}, {"minimum_eV": 3.92, "height_A": -0.0, "nearest_neighbours_A": {"Mo": [2.21, 2.21, 2.21], "S": [2.38, 2.38, 2.38, 2.38, 2.38, 2.38]}}, {"hop": "a copy of another by symmetry", "top_eV": 3.93, "images_height_A": [0.0, -0.3, -0.94, -1.69, -2.37, -3.04], "images_eV": [3.92, 3.93, 3.37, 1.79, 0.56, 0.12], "images_cell_moment_muB": [3.0, 3.0, 1.0, 1.0, 1.0, 1.0]}, {"minimum_eV": 0.12, "height_A": -3.04, "nearest_neighbours_A": {"S": [2.42, 2.42, 2.42]}}, {"hop": "not climbed, as it looked far lower than the highest"}, {"minimum_eV": 0.0, "height_A": -3.0, "nearest_neighbours_A": {"S": [2.4, 2.4, 2.4], "Mo": [3.0]}}]}, "structures": {"about": "Cartesian positions in Å, from r²SCAN+rVV10, of the guest and of 24 of the sheet's atoms about its way.", "cell": [[14.561, 8.407, 0.0], [-14.561, 8.407, 0.0], [0.0, 0.0, 17.0]], "empty": ["Mo 3.24 1.87 0.00", "Mo 0.00 1.87 0.00", "S 1.62 0.93 1.54", "S 1.62 0.93 -1.54", "S 0.00 3.74 1.54", "S 0.00 3.74 -1.54", "Mo -3.24 -3.74 0.00", "S -1.62 -4.67 1.54", "S -1.62 -4.67 -1.54", "Mo 0.00 -3.74 0.00", "S 1.62 -4.67 -1.54", "Mo -1.62 -0.93 0.00", "S 0.00 -1.87 1.54", "S 0.00 -1.87 -1.54", "Mo 3.24 -3.74 0.00", "Mo 1.62 -0.93 0.00", "S 3.24 -1.87 1.54", "S 3.24 -1.87 -1.54", "S -3.24 -1.87 1.54", "S -3.24 -1.87 -1.54", "S -4.85 0.93 -1.54", "Mo -3.24 1.87 0.00", "S -1.62 0.93 1.54", "S -1.62 0.93 -1.54"], "landing_from_above": ["Li -1.62 -0.94 3.01", "Mo 3.25 1.87 0.00", "Mo 0.02 1.88 0.01", "S 1.63 0.94 1.54", "S 1.62 0.94 -1.53", "S 0.01 3.75 1.53", "S 0.01 3.73 -1.53", "Mo -3.23 -3.76 0.01", "S -1.62 -4.69 1.54", "S -1.62 -4.68 -1.53", "Mo 0.00 -3.76 0.01", "S 1.61 -4.67 -1.53", "Mo -1.62 -0.93 0.01", "S 0.02 -1.88 1.54", "S 0.00 -1.87 -1.51", "Mo 3.23 -3.74 0.00", "Mo 1.63 -0.92 0.01", "S 3.25 -1.87 1.53", "S 3.24 -1.86 -1.53", "S -3.26 -1.88 1.54", "S -3.24 -1.87 -1.51", "S -4.86 0.94 -1.53", "Mo -3.25 1.88 0.01", "S -1.62 0.96 1.54", "S -1.62 0.94 -1.51"], "top_of_the_path": ["Li 0.00 0.00 0.33", "Mo 3.26 1.88 0.01", "Mo 0.00 2.21 0.03", "S 1.65 0.95 1.54", "S 1.59 0.92 -1.43", "S 0.00 3.93 1.61", "S 0.00 3.90 -1.59", "Mo -3.30 -3.77 0.00", "S -1.64 -4.68 1.53", "S -1.63 -4.66 -1.54", "Mo 0.00 -3.76 0.01", "S 1.63 -4.66 -1.54", "Mo -1.91 -1.10 0.03", "S 0.00 -1.90 1.54", "S 0.00 -1.83 -1.43", "Mo 3.30 -3.77 0.00", "Mo 1.91 -1.10 0.03", "S 3.41 -1.97 1.61", "S 3.38 -1.95 -1.59", "S -3.41 -1.97 1.61", "S -3.38 -1.95 -1.59", "S -4.85 0.92 -1.54", "Mo -3.26 1.88 0.01", "S -1.65 0.95 1.54", "S -1.59 0.92 -1.43"]}, "notes_on_the_results": {"doubts": ["The program couldn't confirm that the top is a first-order saddle."]}, "run_times": ["relaxation with r²SCAN+rVV10 in our DFT code (3 atoms): 6 s on 8 vCPUs (AMD EPYC).", "starting structures, relaxed by the learned potential PET-MAD-S 1.6 (81 atoms): 57 s on 4 vCPUs (AMD EPYC).", "r²SCAN+rVV10 relaxations in our DFT code, with searches for lower electronic states, 7 runs (81 to 82 atoms): 134 to 1,529 s each on 16 vCPUs (AMD EPYC, Intel Xeon).", "a search for resting places and paths, by the learned potential PET-MAD-S 1.6 (82 atoms): 470 s on 8 vCPUs (Intel Xeon).", "r²SCAN+rVV10 climbing elastic band in our DFT code, with a search for lower electronic states at its top (82 atoms): 1,028 s on 16 vCPUs (AMD EPYC).", "single points in our DFT code, with searches for lower electronic states, by r²SCAN+rVV10, rev-vdW-DF2, RPBE, 5 runs (1 to 82 atoms): 48 to 2,854 s each on 16 vCPUs (AMD EPYC, AMD EPYC 9755, Intel Xeon).", "HSE06+rVV10 single point in our DFT code, started from r²SCAN+rVV10's, with searches for lower electronic states, 2 runs (82 atoms): 34 to 64 s each on one H100.", "single points in our DFT code, with searches for lower electronic states, by r²SCAN+rVV10 (81 atoms): 793 s on 16 vCPUs (Intel Xeon).", "HSE06+rVV10 single point in our DFT code, started from r²SCAN+rVV10's, with searches for lower electronic states, 2 runs (1 to 81 atoms): 12 to 37 s each on one H200.", "r²SCAN+rVV10 relaxation of the solid metal in our DFT code (1 atoms): 15 s on 8 vCPUs (AMD EPYC)."]}